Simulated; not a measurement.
{"formula": "Ti4V2In3C3", "space_group": "C2/c", "property": "plasma frequency and Fermi velocity", "method": {"name": "r²SCAN", "program": "The DFT code and BoltzTraP2 26.3.1", "known_error": "In our tests on 28 metals, its plasma frequencies missed the measured ones by 13% in the median and were mostly too high, most of all in the magnets Fe and FeSn, at 1.7 and 2.6 times the measured."}, "notes": ["BoltzTraP2 interpolated the bands from 3589 irreducible k-points. The sums over the Fermi surface are at 300 K, without spin–orbit coupling. The plasma frequency is Drude's, unscreened. All electrons are taken to have one mean free path λ, which isn't calculated. Correlations that make electrons heavier are left out."], "structure": {"cell": {"a": 9.276, "b": 5.359, "c": 14.216, "beta": 102.58}, "sites": [["Ti", "8f", 0.1105, 0.0797, 0.0809], ["Ti", "8f", 0.2212, 0.0851, 0.419], ["V", "8f", 0.0608, 0.4151, 0.9272], ["In", "4e", 0, 0.9056, 0.25], ["In", "8f", 0.1612, 0.4218, 0.2492], ["C", "4c", 0.25, 0.25, 0], ["C", "8f", 0.0817, 0.2548, 0.5]], "relaxed_in": "r²SCAN", "starting_structure": "a calculated one from the Open Quantum Materials Database"}, "values": {"plasma_frequency_eV": 2.2, "rms_fermi_velocity_1e5_m_per_s": 2.42, "resistivity_times_mean_free_path_1e-16_ohm_m2": 27.0, "lowest_plasma_frequency_eV": 1.64, "highest_plasma_frequency_eV": 2.47, "resistivity_times_mean_free_path_along_best_axis_1e-16_ohm_m2": 22.0, "resistivity_times_mean_free_path_along_worst_axis_1e-16_ohm_m2": 44.2}, "ground_state": {"method": "r²SCAN", "program": "dft", "energy_above_hull_meV_per_atom": 0, "magnetic_order": "none"}, "notes_on_the_results": {"notes": ["The plasma frequency is 2.47 eV along b, 2.39 at 5° from a and 1.64 at 5° from the normal to the ab plane, with a root mean square of 2.20. On their own k-mesh, these sums have 0.45 states per eV and atom at the Fermi level.", "The resistivity times λ is 22.0 × 10⁻¹⁶ Ω m² along b, 23.2 at 4° from a and 44.2 at 4° from the normal to the ab plane, with a harmonic mean of 27.0."]}, "run_times": {"this_property": ["r²SCAN single point with band energies, 13 runs (24 atoms, 144 k-points): from 16 s (bands at 64 k-points) to 1.7 min (bands at 898 k-points) on 16 vCPUs, summing to 13 min.", "BoltzTraP2, band interpolation and Boltzmann transport, 4 runs (24 atoms): from 2 s (9 bands, 64 irreducible k-points) to 8 s (10 bands, 1,214 irreducible k-points) on 4 vCPUs (AMD EPYC), summing to 16 s.", "BoltzTraP2, band interpolation and Boltzmann transport (24 atoms, 9 bands, 3,589 irreducible k-points): 33 s on 32 vCPUs (Intel Xeon).", "Together these used 3.8 vCPU-hours."]}}